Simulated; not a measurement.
{"formula": "CoNiPt", "space_group": "P2_1/m", "property": "magnetic ground state among collinear orders", "method": {"name": "r²SCAN", "program": "dft", "known_error": "On metals of V to Ni other than oxides and halides in our tests, it told rightly whether a magnet has a net moment or is an antiferromagnet in 82 of 96, made strong magnets' net moments 14% too large on average, and gave moments to 13 of 22 that have no magnetic order. Its competing phases and elements may have used any of our builds. Put on one zero, their energies agreed within 0.13 meV per atom in nine of ten, but about one magnetic run in fifty ended in another state."}, "notes": ["The moments are spins alone, and a site's is that within a sphere whose radius is about 0.4 of its atom's shortest bond.", "The values with spin–orbit coupling rest on a further run, with no atom moved and the spins started along c. All the others leave it out.", "Moments that are too large can reverse the polarisation's sign, as they do in iron.", "r²SCAN puts the magnetic metals Cr, Fe and Co too low in energy beside many of their compounds, so one that has been made can seem unstable, most of all where that element is among its competing phases.", "In our tests r²SCAN made most magnetic metals' net moments too large, a few by over half. A weak moment can be several times too large, and even a large one may not be real."], "caution": "Some of these results are doubtful; see the notes after them.", "structure": {"cell": {"a": 4.518, "b": 2.64, "c": 6.478, "beta": 104.05}, "sites": [["Co", "2e", 0.0316, 0.25, 0.332], ["Ni", "2e", 0.2262, 0.25, 0.9934], ["Pt", "2e", 0.4729, 0.25, 0.6822]], "relaxed_in": "r²SCAN", "starting_structure": "a calculated one from the Alexandria database"}, "values": {"magnetic_order": "ferromagnetic", "kind_of_order_is_decided_in_this_method": true, "net_moment_μB_per_formula_unit": 3.11, "magnetisation_T": 0.97, "site_moments_μB": {"Co": 2.08, "Ni": 0.91, "Pt": 0.35}, "spin_polarisation_at_fermi_level_percent": -70, "with_spin_orbit": {"sizes_of_spin_moments_μB": {"Co": 2.08, "Ni": 0.91, "Pt": 0.35}, "net_spin_moment_μB_per_formula_unit": 3.1}, "without_it_on_the_same_k_points": {"sizes_of_spin_moments_μB": {"Co": 2.09, "Ni": 0.92, "Pt": 0.36}, "net_spin_moment_μB_per_formula_unit": 3.13}, "list_of_orders": [{"order": "parallel spins", "energy_meV_per_magnetic_atom": 0}, {"order": "spins opposed in none of the Ni–Ni pairs at 2.45 Å, none of the Co–Ni pairs at 2.52 Å, none of the Co–Co pairs at 2.62 Å and all of the Ni–Ni pairs at 2.79 Å", "energy_meV_per_magnetic_atom": 57}, {"order": "spins opposed in all of the Ni–Ni pairs at 2.45 Å, none of the Co–Ni pairs at 2.52 Å, none of the Co–Co pairs at 2.62 Å and all of the Ni–Ni pairs at 2.79 Å (0.5 μB on Ni)", "energy_meV_per_magnetic_atom": 85}]}, "ground_state": {"method": "r²SCAN", "program": "dft", "energy_above_hull_meV_per_atom": 92}, "notes_on_the_results": {"notes": ["By their coarse meshes of k-points, the list's energies can be several meV off.", "The polarisation is averaged over about 0.1 eV, and is negative since it favours the minority spin.", "Another structure of this formula, one from Alexandria in space group Imm2, lies 67 meV per atom below the crystal.", "This is the lowest state found from 25 collinear starts. The list's distances and energies, per Co or Ni atom, are from rougher runs with fewer k-points, on the structure relaxed from parallel spins. With the two compared states relaxed and with the full k-points, the best other state lies 54 meV per Co or Ni atom higher. The list leaves out further states, from +89 up."]}}